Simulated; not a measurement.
{"formula": "GdIr4B4", "space_group": "P4_2/n", "property": "Bader charges", "method": {"name": "r²SCAN, with Bader's analysis of the density", "program": "our DFT code", "known_error": "In our tests on over 100 crystals, our DFT code's and VASP's mean charges of an element differed by 0.01 e in the median, and by about 0.3 e at most, in perchlorates, where our DFT code's match a calculation with all the electrons."}, "notes": ["A Bader charge is not an oxidation state: in a salt it's usually smaller, and in an alloy it also counts how the atoms share the space.", "Our own script averages the atoms' charges, and gives any maximum of the density on a bond between two like atoms of a non-metal or metalloid to those atoms.", "Electrons between the atoms, as in an electride, count as an atom's unless the density has a maximum there.", "The values leave out spin–orbit coupling.", "The remaining notes are on the crystal's structure and ground state.", "r²SCAN can choose the wrong magnetic order in a metal."], "caution": "The crystal's structure or ground state is in some doubt; see the notes after the results.", "structure": {"origin_choice": 2, "cell": {"a": 7.621, "c": 3.961}, "sites": [["Gd", "2a", 0.25, 0.25, 0.25], ["Ir", "8g", 0.0898, 0.6407, 0.1391], ["B", "8g", 0.0276, 0.9073, 0.1406]], "relaxed_in": "r²SCAN", "starting_structure": "a calculated one from the Materials Project"}, "values": {"mean_charges_e": {"Gd": 1.77, "Ir": -0.6, "B": 0.16}, "mean_basin_volumes_Å3": {"Gd": 16.4, "Ir": 17.6, "B": 7.1}}, "ground_state": {"method": "r²SCAN", "program": "our DFT code", "energy_above_hull_meV_per_atom": 0, "magnetic_order": "antiferromagnetic", "kind_of_order_is_decided_in_this_method": false}, "notes_on_the_results": {"notes": ["The remaining notes are on the crystal's structure and ground state.", "The magnetic order is undecided, since the lowest states are too close to rank with confidence."]}, "run_times": {"this_property": ["Our DFT code, r²SCAN single point with Bader charges (36 atoms, 256 k-points, spin-polarised): 2.8 min on 16 vCPUs (AMD EPYC)."]}}